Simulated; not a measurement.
{"material": "amorphous Nb₀.₈Mg₀.₂O₁.₈₉N₀.₂₁ on 4H-SiC", "family": "amorphous insulators on GaN and silicon carbide", "design": {"channel": "4H-SiC", "host": "Nb", "guest": "Mg", "share": 0.2, "nitrogen": 0.1}, "what": "one periodic stack of amorphous Nb₀.₈Mg₀.₂O₁.₈₉N₀.₂₁ and 4H-SiC(0001), with two interfaces", "formula": "Mg6Nb24C120H24N8O66Si120", "method": "Quenched from the melt with the learned potential PET-MAD, and partly relaxed in r²SCAN with the channel's inner planes held. The barriers use this stack's line-up, HSE06 edges for the channel, and dielectric-dependent PBE0 edges for the vibrating glass. The channel is two mirrored halves, whose backs are capped with hydrogen and face each other across a gap.", "check_against_measurements": {"summary": "Barriers for holes were compared with 18 photoemission values from three groups, mostly of simple oxides on GaN. A change of insulator within one group's values was 0.63 eV off, against 1.03 eV for predicting no change, but among the metal oxides alone it was hardly better than predicting no change. Barriers for electrons failed the same check (1.6 eV off, no better than no change), and oxynitrides, the interface's own dipole and the other properties are unchecked.", "properties": {"barrier for holes": {"bar": "missed, with an error in a change of 0.63 eV, where 0.5 was allowed and predicting no change gives 1.03", "least_change_taken_as_resolved": "0.65 eV"}}, "failed": {"barrier for electrons": "an error in a change of 1.63 eV, against a bar of 0.50 and 1.60 for predicting no change"}}, "known_limit": "Against 12 measured cases on GaN and SiC, ten of this method's conduction edges were within about 0.8 eV, as often high as low. MgO's was about 3 eV too low, and that of an oxide of Al and Ti 1.5 eV too high. So a change in the barrier for electrons between insulators was no better than predicting none.", "caveats": ["By our own rule, a cell is partly crystallised if its cations' strongest Bragg peak is over half a perfect crystal's. Glassy ones have 0.15 to 0.4 of it, and some lie between.", "The hybrid's gaps of these glasses can miss those of real films by about 2 eV either way. Silica's is 9.9 eV against a measured 8.9 (Afanas'ev and Stesmans, 2000), and MgO's barriers on GaN are 2.3 eV for holes and 0.1 for electrons, against a measured 1.2 and 2.8 (Supardan and colleagues, 2019)."], "quench_ps": 13.8, "partly_crystallised": false, "strongest_bragg_peak_of_the_cations": 0.428, "barriers_ev": {"electrons": -0.581, "holes": 2.192}, "r2scan_gap_at_one_k_point_ev": 0.571, "largest_force_left_ev_angstrom": 0.133, "structure_from_learned_potential": {"lattice_angstrom": [[9.228, 5.328, 0.0], [-9.228, 5.328, 0.0], [0.0, 0.0, 47.311]], "sites_fractional": [["Si", 0.9981, 0.4974, 0.5802], ["Si", 0.1641, 0.8304, 0.5804], ["Si", 0.998, 0.0015, 0.58], ["Si", 0.1613, 0.3317, 0.5794], ["Si", 0.3321, 0.6709, 0.5794], ["Si", 0.3279, 0.1683, 0.5802], ["Si", 0.4971, 0.5031, 0.579], ["Si", 0.6636, 0.8342, 0.579], ["Si", 0.4959, 0.0026, 0.5804], ["Si", 0.6635, 0.3358, 0.5805], ["Si", 0.8304, 0.6642, 0.5795], ["Si", 0.8316, 0.1685, 0.5794], ["C", 0.1651, 0.6669, 0.566], ["C", 0.3289, 0.0001, 0.5669], ["C", 0.1632, 0.166, 0.5657], ["C", 0.3303, 0.502, 0.5666], ["C", 0.4986, 0.8373, 0.5661], ["C", 0.4966, 0.3351, 0.5664], ["C", 0.6654, 0.6676, 0.566], ["C", 0.8311, 0.0003, 0.5663], ["C", 0.6636, 0.1681, 0.5672], ["C", 0.8308, 0.499, 0.5661], ["C", 0.9981, 0.8331, 0.5675], ["C", 0.997, 0.3323, 0.5655], ["Si", 0.1665, 0.6667, 0.5263], ["Si", 0.3324, 0.9998, 0.5266], ["Si", 0.166, 0.1663, 0.5262], ["Si", 0.3326, 0.5003, 0.5263], ["Si", 0.4997, 0.8344, 0.5262], ["Si", 0.4994, 0.3337, 0.5264], ["Si", 0.6665, 0.6666, 0.5261], ["Si", 0.8332, 0.0003, 0.5263], ["Si", 0.6661, 0.167, 0.5266], ["Si", 0.8327, 0.4995, 0.5264], ["Si", 1.0, 0.8333, 0.5267], ["Si", 0.9994, 0.3331, 0.5261], ["C", 0.1667, 0.5, 0.5128], ["C", 0.3333, 0.8333, 0.5128], ["C", 0.1667, 1.0, 0.5128], ["C", 0.3333, 0.3333, 0.5128], ["C", 0.5, 0.6667, 0.5128], ["C", 0.5, 0.1667, 0.5128], ["C", 0.6667, 0.5, 0.5128], ["C", 0.8333, 0.8333, 0.5128], ["C", 0.6667, 1.0, 0.5128], ["C", 0.8333, 0.3333, 0.5128], ["C", 0.0, 0.6667, 0.5128], ["C", 0.0, 0.1667, 0.5128], ["Si", 0.1667, 0.5, 0.4728], ["Si", 0.3333, 0.8333, 0.4728], ["Si", 0.1667, 1.0, 0.4728], ["Si", 0.3333, 0.3333, 0.4728], ["Si", 0.5, 0.6667, 0.4728], ["Si", 0.5, 0.1667, 0.4728], ["Si", 0.6667, 0.5, 0.4728], ["Si", 0.8333, 0.8333, 0.4728], ["Si", 0.6667, 1.0, 0.4728], ["Si", 0.8333, 0.3333, 0.4728], ["Si", 0.0, 0.6667, 0.4728], ["Si", 0.0, 0.1667, 0.4728], ["C", 0.1667, 0.6667, 0.4595], ["C", 0.3333, 0.0, 0.4595], ["C", 0.1667, 0.1667, 0.4595], ["C", 0.3333, 0.5, 0.4595], ["C", 0.5, 0.8333, 0.4595], ["C", 0.5, 0.3333, 0.4595], ["C", 0.6667, 0.6667, 0.4595], ["C", 0.8333, 0.0, 0.4595], ["C", 0.6667, 0.1667, 0.4595], ["C", 0.8333, 0.5, 0.4595], ["C", 0.0, 0.8333, 0.4595], ["C", 0.0, 0.3333, 0.4595], ["Si", 0.1667, 0.6667, 0.4196], ["Si", 0.3333, 0.0, 0.4196], ["Si", 0.1667, 0.1667, 0.4196], ["Si", 0.3333, 0.5, 0.4196], ["Si", 0.5, 0.8333, 0.4196], ["Si", 0.5, 0.3333, 0.4196], ["Si", 0.6667, 0.6667, 0.4196], ["Si", 0.8333, 0.0, 0.4196], ["Si", 0.6667, 0.1667, 0.4196], ["Si", 0.8333, 0.5, 0.4196], ["Si", 0.0, 0.8333, 0.4196], ["Si", 0.0, 0.3333, 0.4196], ["C", 1.0, 0.5, 0.4064], ["C", 0.1667, 0.8333, 0.4064], ["C", 0.0, 0.0, 0.4064], ["C", 0.1667, 0.3333, 0.4064], ["C", 0.3333, 0.6667, 0.4064], ["C", 0.3333, 0.1667, 0.4064], ["C", 0.5, 0.5, 0.4064], ["C", 0.6667, 0.8333, 0.4064], ["C", 0.5, 1.0, 0.4064], ["C", 0.6667, 0.3333, 0.4064], ["C", 0.8333, 0.6667, 0.4064], ["C", 0.8333, 0.1667, 0.4064], ["Si", 1.0, 0.5, 0.3664], ["Si", 0.1667, 0.8333, 0.3664], ["Si", 0.0, 0.0, 0.3664], ["Si", 0.1667, 0.3333, 0.3664], ["Si", 0.3333, 0.6667, 0.3664], ["Si", 0.3333, 0.1667, 0.3664], ["Si", 0.5, 0.5, 0.3664], ["Si", 0.6667, 0.8333, 0.3664], ["Si", 0.5, 1.0, 0.3664], ["Si", 0.6667, 0.3333, 0.3664], ["Si", 0.8333, 0.6667, 0.3664], ["Si", 0.8333, 0.1667, 0.3664], ["C", 0.1667, 0.6667, 0.353], ["C", 0.3333, 0.0, 0.353], ["C", 0.1667, 0.1667, 0.353], ["C", 0.3333, 0.5, 0.353], ["C", 0.5, 0.8333, 0.353], ["C", 0.5, 0.3333, 0.353], ["C", 0.6667, 0.6667, 0.353], ["C", 0.8333, 0.0, 0.353], ["C", 0.6667, 0.1667, 0.353], ["C", 0.8333, 0.5, 0.353], ["C", 0.0, 0.8333, 0.353], ["C", 0.0, 0.3333, 0.353], ["H", 0.1667, 0.6667, 0.3304], ["H", 0.3333, 0.0, 0.3304], ["H", 0.1667, 0.1667, 0.3304], ["H", 0.3333, 0.5, 0.3304], ["H", 0.5, 0.8333, 0.3304], ["H", 0.5, 0.3333, 0.3304], ["H", 0.6667, 0.6667, 0.3304], ["H", 0.8333, 0.0, 0.3304], ["H", 0.6667, 0.1667, 0.3304], ["H", 0.8333, 0.5, 0.3304], ["H", 0.0, 0.8333, 0.3304], ["H", 0.0, 0.3333, 0.3304], ["Si", 0.0024, 0.499, 0.9984], ["Si", 0.168, 0.8363, 0.0007], ["Si", 0.9992, 0.0018, 0.0021], ["Si", 0.1682, 0.335, 0.9995], ["Si", 0.3351, 0.667, 0.9995], ["Si", 0.3368, 0.1677, 0.9996], ["Si", 0.5028, 0.5052, 0.0004], ["Si", 0.6668, 0.8344, 0.0006], ["Si", 0.5034, 0.0048, 0.9991], ["Si", 0.6686, 0.3353, 0.9995], ["Si", 0.8359, 0.6711, 0.9999], ["Si", 0.8338, 0.1683, 0.0001], ["C", 0.1677, 0.6672, 0.0119], ["C", 0.3357, 0.0013, 0.0131], ["C", 0.17, 0.1687, 0.0128], ["C", 0.3351, 0.5019, 0.0134], ["C", 0.4997, 0.8355, 0.0128], ["C", 0.5022, 0.3364, 0.0126], ["C", 0.669, 0.6697, 0.0139], ["C", 0.832, 0.0012, 0.0138], ["C", 0.6674, 0.1696, 0.0136], ["C", 0.8361, 0.5019, 0.0121], ["C", 0.0019, 0.8352, 0.0144], ["C", 0.0012, 0.3344, 0.0133], ["Si", 0.1666, 0.6663, 0.0527], ["Si", 0.3339, 0.0003, 0.0531], ["Si", 0.1677, 0.1674, 0.053], ["Si", 0.3336, 0.5004, 0.0531], ["Si", 0.4997, 0.8338, 0.0529], ["Si", 0.5004, 0.3338, 0.0529], ["Si", 0.6672, 0.6673, 0.0534], ["Si", 0.8327, 0.0001, 0.0535], ["Si", 0.6667, 0.1673, 0.0531], ["Si", 0.8339, 0.5, 0.0526], ["Si", 0.0002, 0.8333, 0.0537], ["Si", 0.0001, 0.3337, 0.053], ["C", 0.1667, 0.5, 0.0664], ["C", 0.3333, 0.8333, 0.0664], ["C", 0.1667, 1.0, 0.0664], ["C", 0.3333, 0.3333, 0.0664], ["C", 0.5, 0.6667, 0.0664], ["C", 0.5, 0.1667, 0.0664], ["C", 0.6667, 0.5, 0.0664], ["C", 0.8333, 0.8333, 0.0664], ["C", 0.6667, 1.0, 0.0664], ["C", 0.8333, 0.3333, 0.0664], ["C", 0.0, 0.6667, 0.0664], ["C", 0.0, 0.1667, 0.0664], ["Si", 0.1667, 0.5, 0.1064], ["Si", 0.3333, 0.8333, 0.1064], ["Si", 0.1667, 1.0, 0.1064], ["Si", 0.3333, 0.3333, 0.1064], ["Si", 0.5, 0.6667, 0.1064], ["Si", 0.5, 0.1667, 0.1064], ["Si", 0.6667, 0.5, 0.1064], ["Si", 0.8333, 0.8333, 0.1064], ["Si", 0.6667, 1.0, 0.1064], ["Si", 0.8333, 0.3333, 0.1064], ["Si", 0.0, 0.6667, 0.1064], ["Si", 0.0, 0.1667, 0.1064], ["C", 0.1667, 0.6667, 0.1198], ["C", 0.3333, 0.0, 0.1198], ["C", 0.1667, 0.1667, 0.1198], ["C", 0.3333, 0.5, 0.1198], ["C", 0.5, 0.8333, 0.1198], ["C", 0.5, 0.3333, 0.1198], ["C", 0.6667, 0.6667, 0.1198], ["C", 0.8333, 0.0, 0.1198], ["C", 0.6667, 0.1667, 0.1198], ["C", 0.8333, 0.5, 0.1198], ["C", 0.0, 0.8333, 0.1198], ["C", 0.0, 0.3333, 0.1198], ["Si", 0.1667, 0.6667, 0.1597], ["Si", 0.3333, 0.0, 0.1597], ["Si", 0.1667, 0.1667, 0.1597], ["Si", 0.3333, 0.5, 0.1597], ["Si", 0.5, 0.8333, 0.1597], ["Si", 0.5, 0.3333, 0.1597], ["Si", 0.6667, 0.6667, 0.1597], ["Si", 0.8333, 0.0, 0.1597], ["Si", 0.6667, 0.1667, 0.1597], ["Si", 0.8333, 0.5, 0.1597], ["Si", 0.0, 0.8333, 0.1597], ["Si", 0.0, 0.3333, 0.1597], ["C", 1.0, 0.5, 0.1728], ["C", 0.1667, 0.8333, 0.1728], ["C", 0.0, 0.0, 0.1728], ["C", 0.1667, 0.3333, 0.1728], ["C", 0.3333, 0.6667, 0.1728], ["C", 0.3333, 0.1667, 0.1728], ["C", 0.5, 0.5, 0.1728], ["C", 0.6667, 0.8333, 0.1728], ["C", 0.5, 1.0, 0.1728], ["C", 0.6667, 0.3333, 0.1728], ["C", 0.8333, 0.6667, 0.1728], ["C", 0.8333, 0.1667, 0.1728], ["Si", 1.0, 0.5, 0.2129], ["Si", 0.1667, 0.8333, 0.2129], ["Si", 0.0, 0.0, 0.2129], ["Si", 0.1667, 0.3333, 0.2129], ["Si", 0.3333, 0.6667, 0.2129], ["Si", 0.3333, 0.1667, 0.2129], ["Si", 0.5, 0.5, 0.2129], ["Si", 0.6667, 0.8333, 0.2129], ["Si", 0.5, 1.0, 0.2129], ["Si", 0.6667, 0.3333, 0.2129], ["Si", 0.8333, 0.6667, 0.2129], ["Si", 0.8333, 0.1667, 0.2129], ["C", 0.1667, 0.6667, 0.2262], ["C", 0.3333, 0.0, 0.2262], ["C", 0.1667, 0.1667, 0.2262], ["C", 0.3333, 0.5, 0.2262], ["C", 0.5, 0.8333, 0.2262], ["C", 0.5, 0.3333, 0.2262], ["C", 0.6667, 0.6667, 0.2262], ["C", 0.8333, 0.0, 0.2262], ["C", 0.6667, 0.1667, 0.2262], ["C", 0.8333, 0.5, 0.2262], ["C", 0.0, 0.8333, 0.2262], ["C", 0.0, 0.3333, 0.2262], ["H", 0.1667, 0.6667, 0.2488], ["H", 0.3333, 0.0, 0.2488], ["H", 0.1667, 0.1667, 0.2488], ["H", 0.3333, 0.5, 0.2488], ["H", 0.5, 0.8333, 0.2488], ["H", 0.5, 0.3333, 0.2488], ["H", 0.6667, 0.6667, 0.2488], ["H", 0.8333, 0.0, 0.2488], ["H", 0.6667, 0.1667, 0.2488], ["H", 0.8333, 0.5, 0.2488], ["H", 0.0, 0.8333, 0.2488], ["H", 0.0, 0.3333, 0.2488], ["O", 0.2595, 0.4646, 0.8635], ["N", 0.9406, 0.3528, 0.8467], ["Nb", 0.7941, 0.2791, 0.8814], ["Nb", 0.4751, 0.179, 0.6396], ["O", 0.9363, 0.7356, 0.9115], ["Nb", 0.4825, 0.1619, 0.9359], ["O", 0.518, 0.5275, 0.9659], ["O", 0.4549, 0.8861, 0.8675], ["O", 0.0501, 0.1593, 0.8595], ["O", 0.3792, 0.1108, 0.85], ["O", 0.4799, 0.8305, 0.6613], ["O", 0.6172, 0.2186, 0.6762], ["O", 0.9491, 0.3979, 0.6747], ["O", 0.8358, 0.1649, 0.6142], ["Nb", 0.96, 0.1354, 0.639], ["O", 0.0041, 0.4879, 0.9632], ["O", 0.6496, 0.822, 0.6135], ["O", 0.4798, 0.0077, 0.6155], ["O", 0.1185, 0.2777, 0.6655], ["O", 0.9181, 0.3468, 0.7828], ["Nb", 0.0297, 0.1413, 0.8998], ["Mg", 0.6757, 0.5116, 0.9414], ["O", 0.5967, 0.6068, 0.9144], ["Nb", 0.4287, 0.4174, 0.8953], ["Nb", 0.5023, 0.675, 0.9393], ["O", 0.6215, 0.1925, 0.8108], ["O", 0.8402, 0.4448, 0.9051], ["O", 0.7316, 0.0896, 0.8605], ["Nb", 0.8155, 0.2295, 0.8131], ["O", 0.6702, 0.1655, 0.9166], ["Nb", 0.6465, 0.9101, 0.8798], ["O", 0.3572, 0.1649, 0.965], ["O", 0.0625, 0.9709, 0.7776], ["O", 0.8246, 0.1659, 0.9661], ["O", 0.8245, 0.6496, 0.6145], ["Nb", 0.8906, 0.9436, 0.776], ["Nb", 0.1209, 0.3453, 0.8414], ["O", 0.4898, 0.3561, 0.6582], ["O", 0.651, 0.8308, 0.9656], ["O", 0.9926, 0.0083, 0.6149], ["Nb", 0.316, 0.8317, 0.6438], ["O", 0.3879, 0.2826, 0.8049], ["Nb", 0.1419, 0.4545, 0.9362], ["Mg", 0.3135, 0.3533, 0.6387], ["O", 0.3393, 0.5348, 0.6603], ["N", 0.8166, 0.2787, 0.7257], ["Nb", 0.5156, 0.699, 0.6422], ["O", 0.7764, 0.7877, 0.7533], ["Nb", 0.3987, 0.4579, 0.7931], ["O", 0.8484, 0.0284, 0.6655], ["O", 0.9395, 0.121, 0.7517], ["O", 0.337, 0.5277, 0.9178], ["Nb", 0.0035, 0.8477, 0.9467], ["Nb", 0.99, 0.641, 0.8876], ["Nb", 0.5347, 0.2925, 0.8295], ["O", 0.5164, 0.6084, 0.8155], ["Nb", 0.3279, 0.9533, 0.8725], ["N", 0.6453, 0.3383, 0.617], ["Mg", 0.9926, 0.6276, 0.6383], ["N", 0.9928, 0.296, 0.9127], ["O", 0.1594, 0.8457, 0.9657], ["O", 0.34, 0.6587, 0.9643], ["O", 0.1212, 0.6141, 0.9077], ["O", 0.9903, 0.9942, 0.9678], ["O", 0.6595, 0.2987, 0.8626], ["O", 0.5158, 0.0215, 0.9644], ["O", 0.1348, 0.4348, 0.7181], ["O", 0.5012, 0.4214, 0.8592], ["Mg", 0.6578, 0.5968, 0.7378], ["O", 0.1546, 0.3197, 0.6133], ["O", 0.6394, 0.6556, 0.6612], ["O", 0.6698, 0.3378, 0.964], ["O", 0.3502, 0.0136, 0.9107], ["O", 0.8416, 0.6296, 0.8581], ["O", 0.2451, 0.2602, 0.9003], ["O", 0.5428, 0.8401, 0.9166], ["O", 0.0006, 0.4951, 0.6136], ["O", 0.8199, 0.5366, 0.6649], ["O", 0.6588, 0.7654, 0.862], ["O", 0.1993, 0.3984, 0.8032], ["Nb", 0.6684, 0.5055, 0.6406], ["Nb", 0.7156, 0.6572, 0.8347], ["N", 0.1655, 0.3503, 0.9639], ["O", 0.8418, 0.079, 0.8055], ["O", 0.0581, 0.0013, 0.917], ["O", 0.4986, 0.5171, 0.6143], ["Nb", 0.1421, 0.4584, 0.6782], ["Mg", 0.8302, 0.3234, 0.9429], ["Mg", 0.6857, 0.0097, 0.942], ["O", 0.6991, 0.4662, 0.7174], ["O", 0.1636, 0.8134, 0.6156], ["O", 0.8115, 0.998, 0.9051], ["N", 0.8422, 0.6839, 0.9638], ["Nb", 0.7613, 0.3677, 0.6948], ["O", 0.1725, 0.6649, 0.6639], ["O", 0.4689, 0.5044, 0.7578], ["O", 0.1413, 0.8057, 0.8652], ["Nb", 0.9698, 0.3042, 0.7444], ["O", 0.3413, 0.9937, 0.6616], ["O", 0.8236, 0.8076, 0.8123], ["N", 0.5175, 0.329, 0.9167], ["N", 0.3335, 0.1766, 0.6165], ["O", 0.6703, 0.4754, 0.8146], ["O", 0.3497, 0.6943, 0.6142]]}, "structure_after_r2scan": {"lattice_angstrom": [[9.228, 5.328, 0.0], [-9.228, 5.328, 0.0], [0.0, 0.0, 47.311]], "sites_fractional": [["Si", 0.9981, 0.4957, 0.5796], ["Si", 0.1642, 0.8284, 0.5802], ["Si", 0.9977, 0.0001, 0.5796], ["Si", 0.1614, 0.3305, 0.5792], ["Si", 0.3324, 0.669, 0.5792], ["Si", 0.3281, 0.1663, 0.5795], ["Si", 0.4974, 0.5012, 0.5787], ["Si", 0.664, 0.8325, 0.5785], ["Si", 0.4962, 0.0008, 0.5798], ["Si", 0.6636, 0.3335, 0.5799], ["Si", 0.83, 0.6621, 0.5793], ["Si", 0.8321, 0.1669, 0.5791], ["C", 0.1654, 0.6652, 0.566], ["C", 0.329, 0.9982, 0.5666], ["C", 0.1632, 0.1648, 0.5656], ["C", 0.3305, 0.5003, 0.5666], ["C", 0.4988, 0.8356, 0.566], ["C", 0.4968, 0.3337, 0.5661], ["C", 0.6655, 0.6661, 0.5659], ["C", 0.831, 0.9988, 0.5661], ["C", 0.664, 0.1663, 0.567], ["C", 0.8311, 0.4978, 0.5659], ["C", 0.998, 0.8316, 0.5677], ["C", 0.9973, 0.331, 0.5654], ["Si", 0.1666, 0.6664, 0.5263], ["Si", 0.3322, 0.9993, 0.5265], ["Si", 0.166, 0.1661, 0.5261], ["Si", 0.3325, 0.4999, 0.5263], ["Si", 0.4997, 0.8341, 0.5261], ["Si", 0.4994, 0.3335, 0.5263], ["Si", 0.6666, 0.6662, 0.526], ["Si", 0.8331, 0.9999, 0.5262], ["Si", 0.6662, 0.1667, 0.5265], ["Si", 0.8326, 0.4992, 0.5263], ["Si", 0.9999, 0.8329, 0.5267], ["Si", 0.9995, 0.3328, 0.526], ["C", 0.1667, 0.5, 0.5128], ["C", 0.3333, 0.8333, 0.5128], ["C", 0.1667, 1.0, 0.5128], ["C", 0.3333, 0.3333, 0.5128], ["C", 0.5, 0.6667, 0.5128], ["C", 0.5, 0.1667, 0.5128], ["C", 0.6667, 0.5, 0.5128], ["C", 0.8333, 0.8333, 0.5128], ["C", 0.6667, 1.0, 0.5128], ["C", 0.8333, 0.3333, 0.5128], ["C", 0.0, 0.6667, 0.5128], ["C", 0.0, 0.1667, 0.5128], ["Si", 0.1667, 0.5, 0.4728], ["Si", 0.3333, 0.8333, 0.4728], ["Si", 0.1667, 1.0, 0.4728], ["Si", 0.3333, 0.3333, 0.4728], ["Si", 0.5, 0.6667, 0.4728], ["Si", 0.5, 0.1667, 0.4728], ["Si", 0.6667, 0.5, 0.4728], ["Si", 0.8333, 0.8333, 0.4728], ["Si", 0.6667, 1.0, 0.4728], ["Si", 0.8333, 0.3333, 0.4728], ["Si", 0.0, 0.6667, 0.4728], ["Si", 0.0, 0.1667, 0.4728], ["C", 0.1667, 0.6667, 0.4595], ["C", 0.3333, 0.0, 0.4595], ["C", 0.1667, 0.1667, 0.4595], ["C", 0.3333, 0.5, 0.4595], ["C", 0.5, 0.8333, 0.4595], ["C", 0.5, 0.3333, 0.4595], ["C", 0.6667, 0.6667, 0.4595], ["C", 0.8333, 0.0, 0.4595], ["C", 0.6667, 0.1667, 0.4595], ["C", 0.8333, 0.5, 0.4595], ["C", 0.0, 0.8333, 0.4595], ["C", 0.0, 0.3333, 0.4595], ["Si", 0.1667, 0.6667, 0.4196], ["Si", 0.3333, 0.0, 0.4196], ["Si", 0.1667, 0.1667, 0.4196], ["Si", 0.3333, 0.5, 0.4196], ["Si", 0.5, 0.8333, 0.4196], ["Si", 0.5, 0.3333, 0.4196], ["Si", 0.6667, 0.6667, 0.4196], ["Si", 0.8333, 0.0, 0.4196], ["Si", 0.6667, 0.1667, 0.4196], ["Si", 0.8333, 0.5, 0.4196], ["Si", 0.0, 0.8333, 0.4196], ["Si", 0.0, 0.3333, 0.4196], ["C", 1.0, 0.5, 0.4064], ["C", 0.1667, 0.8333, 0.4064], ["C", 0.0, 0.0, 0.4064], ["C", 0.1667, 0.3333, 0.4064], ["C", 0.3333, 0.6667, 0.4064], ["C", 0.3333, 0.1667, 0.4064], ["C", 0.5, 0.5, 0.4064], ["C", 0.6667, 0.8333, 0.4064], ["C", 0.5, 1.0, 0.4064], ["C", 0.6667, 0.3333, 0.4064], ["C", 0.8333, 0.6667, 0.4064], ["C", 0.8333, 0.1667, 0.4064], ["Si", 1.0, 0.5, 0.3664], ["Si", 0.1667, 0.8333, 0.3664], ["Si", 0.0, 0.0, 0.3664], ["Si", 0.1667, 0.3333, 0.3664], ["Si", 0.3333, 0.6667, 0.3664], ["Si", 0.3333, 0.1667, 0.3664], ["Si", 0.5, 0.5, 0.3664], ["Si", 0.6667, 0.8333, 0.3664], ["Si", 0.5, 1.0, 0.3664], ["Si", 0.6667, 0.3333, 0.3664], ["Si", 0.8333, 0.6667, 0.3664], ["Si", 0.8333, 0.1667, 0.3664], ["C", 0.1667, 0.6667, 0.353], ["C", 0.3333, 0.0, 0.353], ["C", 0.1667, 0.1667, 0.353], ["C", 0.3333, 0.5, 0.353], ["C", 0.5, 0.8333, 0.353], ["C", 0.5, 0.3333, 0.353], ["C", 0.6667, 0.6667, 0.353], ["C", 0.8333, 0.0, 0.353], ["C", 0.6667, 0.1667, 0.353], ["C", 0.8333, 0.5, 0.353], ["C", 0.0, 0.8333, 0.353], ["C", 0.0, 0.3333, 0.353], ["H", 0.1667, 0.6667, 0.3304], ["H", 0.3333, 0.0, 0.3304], ["H", 0.1667, 0.1667, 0.3304], ["H", 0.3333, 0.5, 0.3304], ["H", 0.5, 0.8333, 0.3304], ["H", 0.5, 0.3333, 0.3304], ["H", 0.6667, 0.6667, 0.3304], ["H", 0.8333, 0.0, 0.3304], ["H", 0.6667, 0.1667, 0.3304], ["H", 0.8333, 0.5, 0.3304], ["H", 0.0, 0.8333, 0.3304], ["H", 0.0, 0.3333, 0.3304], ["Si", 0.0031, 0.4969, 0.9984], ["Si", 0.1687, 0.8344, 0.0007], ["Si", 0.9996, 0.0001, 0.0014], ["Si", 0.1686, 0.3332, 0.9993], ["Si", 0.3357, 0.6658, 0.9995], ["Si", 0.3376, 0.1657, 0.9994], ["Si", 0.503, 0.5033, 0.0005], ["Si", 0.6674, 0.8326, 0.0007], ["Si", 0.5046, 0.0032, 0.9993], ["Si", 0.6692, 0.3332, 0.9997], ["Si", 0.836, 0.6686, 1.0], ["Si", 0.8348, 0.1664, 0.0001], ["C", 0.1682, 0.6658, 0.0118], ["C", 0.3363, 0.9998, 0.0129], ["C", 0.1703, 0.1668, 0.0123], ["C", 0.3353, 0.5003, 0.0132], ["C", 0.5005, 0.8341, 0.0127], ["C", 0.5024, 0.3347, 0.0124], ["C", 0.6693, 0.6679, 0.0138], ["C", 0.8331, 0.9996, 0.0136], ["C", 0.6686, 0.1682, 0.0135], ["C", 0.8368, 0.5, 0.012], ["C", 0.0024, 0.8341, 0.0141], ["C", 0.0019, 0.3327, 0.0132], ["Si", 0.1667, 0.666, 0.0527], ["Si", 0.334, 1.0, 0.0531], ["Si", 0.1676, 0.1669, 0.0529], ["Si", 0.3335, 0.5, 0.0531], ["Si", 0.4998, 0.8335, 0.053], ["Si", 0.5003, 0.3335, 0.0529], ["Si", 0.6673, 0.667, 0.0534], ["Si", 0.8329, 0.9998, 0.0534], ["Si", 0.6669, 0.167, 0.0532], ["Si", 0.8341, 0.4996, 0.0527], ["Si", 0.0001, 0.8332, 0.0536], ["Si", 0.0002, 0.3334, 0.053], ["C", 0.1667, 0.5, 0.0664], ["C", 0.3333, 0.8333, 0.0664], ["C", 0.1667, 1.0, 0.0664], ["C", 0.3333, 0.3333, 0.0664], ["C", 0.5, 0.6667, 0.0664], ["C", 0.5, 0.1667, 0.0664], ["C", 0.6667, 0.5, 0.0664], ["C", 0.8333, 0.8333, 0.0664], ["C", 0.6667, 1.0, 0.0664], ["C", 0.8333, 0.3333, 0.0664], ["C", 0.0, 0.6667, 0.0664], ["C", 0.0, 0.1667, 0.0664], ["Si", 0.1667, 0.5, 0.1064], ["Si", 0.3333, 0.8333, 0.1064], ["Si", 0.1667, 1.0, 0.1064], ["Si", 0.3333, 0.3333, 0.1064], ["Si", 0.5, 0.6667, 0.1064], ["Si", 0.5, 0.1667, 0.1064], ["Si", 0.6667, 0.5, 0.1064], ["Si", 0.8333, 0.8333, 0.1064], ["Si", 0.6667, 1.0, 0.1064], ["Si", 0.8333, 0.3333, 0.1064], ["Si", 0.0, 0.6667, 0.1064], ["Si", 0.0, 0.1667, 0.1064], ["C", 0.1667, 0.6667, 0.1198], ["C", 0.3333, 0.0, 0.1198], ["C", 0.1667, 0.1667, 0.1198], ["C", 0.3333, 0.5, 0.1198], ["C", 0.5, 0.8333, 0.1198], ["C", 0.5, 0.3333, 0.1198], ["C", 0.6667, 0.6667, 0.1198], ["C", 0.8333, 0.0, 0.1198], ["C", 0.6667, 0.1667, 0.1198], ["C", 0.8333, 0.5, 0.1198], ["C", 0.0, 0.8333, 0.1198], ["C", 0.0, 0.3333, 0.1198], ["Si", 0.1667, 0.6667, 0.1597], ["Si", 0.3333, 0.0, 0.1597], ["Si", 0.1667, 0.1667, 0.1597], ["Si", 0.3333, 0.5, 0.1597], ["Si", 0.5, 0.8333, 0.1597], ["Si", 0.5, 0.3333, 0.1597], ["Si", 0.6667, 0.6667, 0.1597], ["Si", 0.8333, 0.0, 0.1597], ["Si", 0.6667, 0.1667, 0.1597], ["Si", 0.8333, 0.5, 0.1597], ["Si", 0.0, 0.8333, 0.1597], ["Si", 0.0, 0.3333, 0.1597], ["C", 1.0, 0.5, 0.1728], ["C", 0.1667, 0.8333, 0.1728], ["C", 0.0, 0.0, 0.1728], ["C", 0.1667, 0.3333, 0.1728], ["C", 0.3333, 0.6667, 0.1728], ["C", 0.3333, 0.1667, 0.1728], ["C", 0.5, 0.5, 0.1728], ["C", 0.6667, 0.8333, 0.1728], ["C", 0.5, 1.0, 0.1728], ["C", 0.6667, 0.3333, 0.1728], ["C", 0.8333, 0.6667, 0.1728], ["C", 0.8333, 0.1667, 0.1728], ["Si", 1.0, 0.5, 0.2129], ["Si", 0.1667, 0.8333, 0.2129], ["Si", 0.0, 0.0, 0.2129], ["Si", 0.1667, 0.3333, 0.2129], ["Si", 0.3333, 0.6667, 0.2129], ["Si", 0.3333, 0.1667, 0.2129], ["Si", 0.5, 0.5, 0.2129], ["Si", 0.6667, 0.8333, 0.2129], ["Si", 0.5, 1.0, 0.2129], ["Si", 0.6667, 0.3333, 0.2129], ["Si", 0.8333, 0.6667, 0.2129], ["Si", 0.8333, 0.1667, 0.2129], ["C", 0.1667, 0.6667, 0.2262], ["C", 0.3333, 0.0, 0.2262], ["C", 0.1667, 0.1667, 0.2262], ["C", 0.3333, 0.5, 0.2262], ["C", 0.5, 0.8333, 0.2262], ["C", 0.5, 0.3333, 0.2262], ["C", 0.6667, 0.6667, 0.2262], ["C", 0.8333, 0.0, 0.2262], ["C", 0.6667, 0.1667, 0.2262], ["C", 0.8333, 0.5, 0.2262], ["C", 0.0, 0.8333, 0.2262], ["C", 0.0, 0.3333, 0.2262], ["H", 0.1667, 0.6667, 0.2488], ["H", 0.3333, 0.0, 0.2488], ["H", 0.1667, 0.1667, 0.2488], ["H", 0.3333, 0.5, 0.2488], ["H", 0.5, 0.8333, 0.2488], ["H", 0.5, 0.3333, 0.2488], ["H", 0.6667, 0.6667, 0.2488], ["H", 0.8333, 0.0, 0.2488], ["H", 0.6667, 0.1667, 0.2488], ["H", 0.8333, 0.5, 0.2488], ["H", 0.0, 0.8333, 0.2488], ["H", 0.0, 0.3333, 0.2488], ["O", 0.2747, 0.4552, 0.8625], ["N", 0.9521, 0.3332, 0.8464], ["Nb", 0.812, 0.2684, 0.8827], ["Nb", 0.4718, 0.1711, 0.639], ["O", 0.9328, 0.727, 0.9117], ["Nb", 0.4862, 0.1554, 0.9368], ["O", 0.5169, 0.5231, 0.9657], ["O", 0.4638, 0.8713, 0.8674], ["O", 0.0659, 0.1452, 0.86], ["O", 0.3901, 0.098, 0.851], ["O", 0.4834, 0.8273, 0.6606], ["O", 0.6252, 0.2119, 0.6745], ["O", 0.9575, 0.3873, 0.673], ["O", 0.8359, 0.1618, 0.6138], ["Nb", 0.9637, 0.1368, 0.6384], ["O", 0.0061, 0.4839, 0.963], ["O", 0.6512, 0.8186, 0.6131], ["O", 0.4806, 0.0056, 0.6151], ["O", 0.1288, 0.2729, 0.6658], ["O", 0.9144, 0.314, 0.7833], ["Nb", 0.047, 0.1353, 0.9001], ["Mg", 0.6742, 0.5066, 0.942], ["O", 0.5982, 0.6018, 0.9142], ["Nb", 0.4419, 0.4163, 0.8952], ["Nb", 0.5019, 0.6704, 0.9397], ["O", 0.6243, 0.1685, 0.8107], ["O", 0.8505, 0.4374, 0.9041], ["O", 0.7374, 0.0757, 0.8594], ["Nb", 0.8192, 0.2007, 0.8141], ["O", 0.678, 0.1598, 0.9169], ["Nb", 0.6592, 0.9, 0.8792], ["O", 0.359, 0.1615, 0.9646], ["O", 0.0642, 0.9396, 0.7745], ["O", 0.8276, 0.1632, 0.966], ["O", 0.8208, 0.6432, 0.6143], ["Nb", 0.8962, 0.9227, 0.7744], ["Nb", 0.133, 0.3299, 0.8414], ["O", 0.491, 0.3491, 0.6582], ["O", 0.6523, 0.8272, 0.9657], ["O", 0.9921, 0.0074, 0.6145], ["Nb", 0.3164, 0.8255, 0.6436], ["O", 0.4045, 0.2679, 0.805], ["Nb", 0.1447, 0.4498, 0.9358], ["Mg", 0.3169, 0.3497, 0.6384], ["O", 0.3428, 0.5307, 0.6605], ["N", 0.8272, 0.2613, 0.7243], ["Nb", 0.5207, 0.6963, 0.6416], ["O", 0.7771, 0.7669, 0.7523], ["Nb", 0.4054, 0.4355, 0.7921], ["O", 0.8548, 0.0291, 0.6651], ["O", 0.9434, 0.0985, 0.7512], ["O", 0.3395, 0.5266, 0.9176], ["Nb", 0.0028, 0.8403, 0.947], ["Nb", 0.9952, 0.6368, 0.8884], ["Nb", 0.5519, 0.2748, 0.8299], ["O", 0.5296, 0.5869, 0.814], ["Nb", 0.3385, 0.9399, 0.8733], ["N", 0.6454, 0.3332, 0.6164], ["Mg", 0.9949, 0.6212, 0.6384], ["N", 0.9991, 0.2922, 0.9109], ["O", 0.1602, 0.8413, 0.9656], ["O", 0.3423, 0.6579, 0.9642], ["O", 0.1291, 0.6154, 0.9093], ["O", 0.991, 0.9906, 0.9668], ["O", 0.6776, 0.2872, 0.8623], ["O", 0.5192, 0.0195, 0.9644], ["O", 0.1386, 0.4224, 0.7189], ["O", 0.5159, 0.4135, 0.8598], ["Mg", 0.6605, 0.5762, 0.7366], ["O", 0.156, 0.3179, 0.6133], ["O", 0.6432, 0.6523, 0.6609], ["O", 0.671, 0.3338, 0.964], ["O", 0.3617, 0.007, 0.9111], ["O", 0.8542, 0.6164, 0.8579], ["O", 0.2518, 0.2607, 0.9023], ["O", 0.553, 0.8353, 0.9162], ["O", 0.9991, 0.4913, 0.613], ["O", 0.8216, 0.5233, 0.6644], ["O", 0.6731, 0.7575, 0.8607], ["O", 0.2066, 0.3757, 0.803], ["Nb", 0.6696, 0.4974, 0.6403], ["Nb", 0.7243, 0.6393, 0.8344], ["N", 0.1675, 0.3459, 0.9633], ["O", 0.8474, 0.0523, 0.8057], ["O", 0.0688, 0.9882, 0.9154], ["O", 0.4992, 0.5131, 0.6143], ["Nb", 0.1505, 0.4503, 0.6787], ["Mg", 0.8315, 0.3202, 0.9435], ["Mg", 0.6917, 0.0056, 0.9418], ["O", 0.7079, 0.4487, 0.717], ["O", 0.1654, 0.8101, 0.6155], ["O", 0.8223, 0.9936, 0.9046], ["N", 0.841, 0.678, 0.9637], ["Nb", 0.7708, 0.3549, 0.6935], ["O", 0.1752, 0.6601, 0.6637], ["O", 0.4706, 0.478, 0.7565], ["O", 0.1508, 0.797, 0.8657], ["Nb", 0.9753, 0.2842, 0.7442], ["O", 0.3398, 0.9887, 0.6612], ["O", 0.8333, 0.7819, 0.8111], ["N", 0.5246, 0.3239, 0.9166], ["N", 0.3344, 0.1731, 0.6159], ["O", 0.6872, 0.4563, 0.8154], ["O", 0.3509, 0.6902, 0.6141]]}, "definitions": "The barrier for holes is the channel's valence edge less the insulator's, and that for electrons is the insulator's conduction edge less the channel's. By our own rule, the glass's valence edge passes over one filled level for every 20 anions, which in oxides usually puts it 0.2 to 0.7 eV under the highest, and with nitrogen can put it further. Its conduction edge passes over up to as many empty levels that are spread over fewer than ten atoms.", "run_times": ["r²SCAN and HSE06 on the channel's crystal (8 atoms): 8 s on 16 vCPUs (Intel Xeon).", "melt, quench and vibrations of the glass with PET-MAD, 6 runs (105 atoms): 1,628 to 2,137 s each on 4 vCPUs (AMD EPYC).", "r²SCAN relaxation of the glass in the DFT code, 6 runs (105 atoms): 255 to 582 s each on 16 vCPUs (AMD EPYC, Intel Xeon).", "levels of the glass in the DFT code, once with HSE06 and twice with dielectric-dependent PBE0, 6 runs (105 atoms): 247 to 848 s each on 16 vCPUs (AMD EPYC, Intel Xeon).", "melt and quench of the insulator on the channel with PET-MAD, 10 runs (272 atoms): 800 to 2,025 s each on 16 vCPUs (AMD EPYC, Intel Xeon).", "r²SCAN relaxation of the stack in the DFT code, 10 runs (368 atoms): 185 to 612 s each on 16 vCPUs (AMD EPYC, Intel Xeon)."]}